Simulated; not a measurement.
{"formula": "Mg3CdTe4", "space_group": "P-43m", "property": "point defect", "of": {"defect": "Al on Mg's site"}, "method": {"name": "HSE06 supercell at one k-point, with the atoms relaxed from where r²SCAN+rVV10 left them after a search in PBEsol, and corrected for its size, with r²SCAN+rVV10's changes of energy in a larger supercell of 96 atoms", "program": "VASP 6.6.1, with our DFT code for the band gap and the permittivities, and pydefect 0.10.1 for the correction", "known_error": "Twenty donors' levels were 0.13 eV from measured ones on average, but the eight deeper than 0.1 eV were 0.3 off and the worst 1.2; those tests had no larger supercell and no relaxation in the hybrid."}, "notes": ["Charges from +1 to −1 were calculated, in a supercell of 48 atoms whose images lie 11.2 Å apart. There, at one mean-value k-point, away from Γ, VASP relaxed nine defect structures with PBEsol, and then, with r²SCAN+rVV10, the best at each charge that the defect held. A relaxation stops, often at its first step in the second functional, once it is predicted to gain under 4 meV more in the first or 8 meV in the second, and that gain is counted. One that runs out of steps may have up to 50 meV left. The size correction (after Kumagai and Oba) uses a static permittivity of 7.9.", "Only the nearest neighbours are listed, so longer bonds may be left out.", "The remaining notes are on the crystal's structure and ground state.", "The gap in r²SCAN+rVV10 is typically 20 to 30% too narrow, by our tests.", "With spin–orbit coupling a gap in r²SCAN+rVV10 is usually too narrow, so it needn't be nearer the real one than the gap without."], "caution": "Some of these results are doubtful; see the notes after them.", "values": {"host_band_gap_eV": 2.75, "stable_charges": [1, -1], "further_charges_may_be_stable": true, "transition_levels": [{"charges": "+1/-1", "above_valence_band_eV": 2.65, "below_conduction_band_eV": 0.11}]}, "structure": {"cell": {"a": 6.458}, "sites": [["Mg", "3c", 0, 0.5, 0.5], ["Cd", "1a", 0, 0, 0], ["Te", "4e", 0.253, 0.253, 0.253]], "relaxed_in": "r²SCAN+rVV10", "starting_structure": "an ordered model of a disordered alloy, made by putting other elements into a structure from the Materials Project or the Crystallography Open Database and relaxing it with the learned potential PET-OMat"}, "ground_state": {"method": "r²SCAN+rVV10", "program": "our DFT code", "energy_above_hull_meV_per_atom": 2, "magnetic_order": "none"}, "notes_on_the_results": {"notes": ["VASP then relaxed the perfect cell and four of the defect's structures in HSE06, on the same lattice but without dispersion forces. The perfect cell's atoms hardly moved. The valence-band top is the perfect cell's highest level, moved by r²SCAN's step from its k-point to the true top, and the gap of 2.8 eV is HSE06's by our DFT code. These values leave out spin–orbit coupling, which narrows the ground state's gap by 0.26 eV.", "With r²SCAN+rVV10, VASP also relaxed the states that are stable or nearly so in a larger supercell, of 96 atoms whose images lie 15.8 Å apart, and corrected them likewise. That changed their energies by 0.00 eV at +1, −0.03 eV at 0 and −0.04 eV at −1. HSE06 wasn't run in that cell, and its energies at those charges are given the same changes.", "As the Fermi level rises through the gap, the defect's charge goes from +1 to −1. (+1/−1) lies 2.65 eV above the valence-band top and 0.11 eV below the conduction-band bottom. It takes more than one electron at once, but there the charge 0 lies 0.06 eV higher by a hydrogen-like estimate, so near that a negative U isn't shown.", "Counting from the valence-band top, the study from r²SCAN+rVV10's energies, in the same gap, has (+1/0) at 2.54 eV; (0/−1) unsettled at 2.68 eV. That study's energy at a charge of 0 isn't plain r²SCAN's, whose self-interaction tends to spread a carrier. The trapped electron's energy is taken from its orbital, as calculated in the same structure without that carrier. Not all of that study's levels are settled.", "At a charge of +1, it has 4 Te at 2.65 Å, where Mg had 4 Te at 2.79 Å. At a charge of −1, it has 3 Te at 2.79 to 2.83 Å, 2 Mg at 3.04 Å and 1 Cd at 3.34 Å, where Mg had 4 Te at 2.79 Å (of which 1 Te is now 4.42 Å away), and lies 1.9 Å off the site.", "The defect's own relaxation in HSE06 gained 0.00 eV at +1, 0.01 eV at 0 and 0.00 eV at −1.", "A charge of 0 came out stable in r²SCAN, and here its energy is only an estimate, so the level that skips it may be false.", "The level (+1/−1) lies so near the conduction-band bottom that the charge −1 may not be stable. HSE06 often makes so wide a gap too narrow, by a few tenths of an eV or, in the widest, by over 2 eV, so levels may lie further from one edge or both than is given, and one just inside the true gap may be missed."]}, "run_times": {"this_property": ["Our DFT code, r²SCAN single point, 2 runs (8 atoms): 12 s (32 k-points) and 12 s (128 k-points) on 4 vCPUs (Intel Xeon).", "Our DFT code, r²SCAN single point with band energies, 3 runs (8 atoms): from 7 s (5×5×5 k-mesh, bands at 4 k-points) to 13 s (32 k-points, bands at 19 k-points) on 4 vCPUs (Intel Xeon), summing to 28 s.", "Our DFT code, HSE06 single point (8 atoms, 32 k-points): 16 s on 16 vCPUs (AMD EPYC).", "Our DFT code, r²SCAN DFPT Γ-point phonons, permittivity and Born charges with their ground state (8 atoms, 54 k-points, further k-points of its own for the field's response): 99 s on 4 vCPUs (Intel Xeon 6975P-C).", "pydefect, finite-size charge corrections, 17 runs: 2 to 4 s each on 4 vCPUs, summing to 44 s.", "Its runs, timed or not, include those on the perfect crystal, and the semilocal search for the defect's structures."]}}